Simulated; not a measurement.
{"step": "CH2CC* + O* → CHCC* + OH*", "face": "Co(0001)", "about": "Part of a network of reactions for the thermal atomic layer deposition of Co on itself. The slab was cut from the crystal at rev-vdW-DF2's lattice (a = 2.478, c = 4.003 Å), and is 6.0 Å thick, with its lowest 50% of atoms held. It's a magnet in rev-vdW-DF2, with up to 1.7 μB on an atom, and the learned potentials that proposed its structures take no spin. In rev-vdW-DF2's tests of this slab with Cl, CO and an adatom, a finer k-mesh than the energies' moved an energy of adsorption by up to 0.02 eV (1.2%), a wider cell (where the site was the same) by 0.01 eV (0.7%), and more held layers by 0.02 eV (0.9%), where the percentages are of those energies' mean size. r²SCAN+rVV10 makes the clean slab a stronger magnet than rev-vdW-DF2 does (1.80 μB an atom against 1.67), and can stand apart on it: counted from CH₄ and H₂, it puts a C atom 0.67 eV higher, against at most 0.13 on the pure metals without spin.", "method": "Plane-wave PAW DFT in our DFT code. rev-vdW-DF2 made the structures and vibrations, from starts that learned potentials proposed, and r²SCAN+rVV10, optB88-vdW and RPBE are single points on those structures. optB88-vdW is close kin to rev-vdW-DF2, so their agreement shows little, and RPBE has no dispersion, so it binds large fragments too weakly. A star marks what is adsorbed. Each fragment is alone in its cell on a clean face, where a film that grows is crowded and rough. Energies are electronic, with no zero-point energy unless they say so. The slab is Co64, with its lowest 32 atoms held, in a cell of 0.85 nm² by 22.5 Å, with a dipole correction. Its k-mesh is 2×2 shifted for structures and 3×3 shifted for energies, which are extrapolated from a Gaussian smearing of 0.2 eV. Each energy had a search for lower electronic states. rev-vdW-DF2's also tested for a magnet, and the other methods have spin only where it found one. Wavenumbers are with the slab held still, so by the reduced mass the stretch of a bond to one of its atoms is too low, by up to about half where that atom is much the lighter. Reactants and products are each at their lowest found, and apart, from runs that aren't among those timed here. Atoms count as bonded within 1.22 times the sum of their covalent radii plus 0.1 Å, and hollows of different stacking aren't told apart.", "search": "The learned potential PET-MAD began 18 scans and 40 guesses with the bonds half made, and refined the lowest, which it also tried at 24 other places. Another learned potential climbed from 32 copies of the lowest tops. DFT tried 3 of the lowest paths, and a lower one may exist. Moves between sites and conformers are taken to be faster than the step. One calculator jumped between all these structures, which is the likely cause of any warning on its trajectory's energy.", "known_errors": ["Against 15 barriers of small molecules on Ru, Rh, Ir and NiAl, derived from measurements (three are those of functionals that match molecular beams, one of them RPBE), the mean absolute error was 0.41 eV (46% of the mean size) in rev-vdW-DF2, 0.50 (55%) in r²SCAN+rVV10, 0.35 (39%) in optB88-vdW and 0.16 (18%) in RPBE. On average rev-vdW-DF2 put the 7 from the gas 0.56 eV (77%) too low, the 5 splittings on the surface 0.29 eV (31%) too low and the 3 recombinations 0.28 eV (22%) too high. In rev-vdW-DF2, 29 differences between them of over 0.2 eV (0.87 on average) were 58% off, and 86% had the right sign. So rev-vdW-DF2 missed our pass mark (0.2 eV and 25%, with differences under 50% off and 85% right in sign). RPBE met it. Trends between faces are barely tested. No measured case had a halogen, a precursor or a large ligand, or was on Mo or a silicide.", "A random 162 steps were searched again on PET-MAD alone, about three times as hard and from another seed. In rev-vdW-DF2 its top was over 0.1 eV lower (about 14% of a typical barrier) in 24, and that much higher in 11. Only 10 of the lower ones were converged saddles that lead to the products, and those were at most 0.5 eV lower.", "As a test of the program alone, VASP made r²SCAN+rVV10 single points on the same structures for 1099 steps of smaller fragments without spin. Its barriers differed from our DFT code's by a mean 0.004 eV (0.6% of their mean size), and by at most 0.03."], "outcome": "The top is a saddle that was converged on DFT's forces, with a negative curvature along its mode. DFT relaxations from its two sides gave the structures before and after it. Those could stop at 0.05 eV/Å, so either may be a shelf and no true minimum.", "top_above_the_reactants_eV": {"rev-vdW-DF2": 1.28, "r²SCAN+rVV10": 1.18, "optB88-vdW": 1.35, "RPBE": 1.36, "range": "0.18 eV, 14% of their mean size (0.17 eV without RPBE)"}, "reaction_energy_eV": {"rev-vdW-DF2": 0.43, "r²SCAN+rVV10": 0.22, "optB88-vdW": 0.5, "RPBE": 0.57, "range": "0.35 eV, 81% of their mean size (0.28 eV without RPBE)", "signs": "agree"}, "rates": {"about": "By transition-state theory, at kT/h over the highest in free energy of the top and the two sides, with no tunnelling, diffusion or count of equivalent paths. Where two fragments meet, a constant is per site, and is to be multiplied by both coverages. The adsorbate's atoms vibrate harmonically on a rigid slab, with imaginary modes and those under 50 cm⁻¹ raised to that, which understates the entropy of what is loosely bound.", "°C": [200, 300, 400], "forward": {"rev-vdW-DF2_zero_point_change_to_the_top_eV": -0.15, "rev-vdW-DF2_prefactor_over_the_top_at_300_°C_per_s": "4.6e+12", "log10_rate_constant_per_s": {"rev-vdW-DF2": [0.6, 2.8, 4.3], "r²SCAN+rVV10": [1.7, 3.7, 5.0], "optB88-vdW": [-0.1, 2.1, 3.7], "RPBE": [-0.2, 2.1, 3.7], "range": [1.9, 1.6, 1.3], "range_without_RPBE": [1.8, 1.6, 1.3]}}, "backward": {"rev-vdW-DF2_zero_point_change_to_the_top_eV": -0.11, "rev-vdW-DF2_prefactor_over_the_top_at_300_°C_per_s": "3.9e+12", "log10_rate_constant_per_s": {"rev-vdW-DF2": [4.7, 6.1, 7.0], "r²SCAN+rVV10": [3.6, 5.1, 6.3], "optB88-vdW": [4.7, 6.1, 7.1], "RPBE": [5.4, 6.7, 7.5], "range": [1.8, 1.6, 1.2], "range_without_RPBE": [1.1, 1.0, 0.8]}}}, "in_rev-vdW-DF2": {"apart": {"CH2CC*": "C to 3 Co (×2); C to 1 Co", "O*": "O to 3 Co", "CHCC*": "C to 3 Co (×3)", "OH*": "O to 3 Co"}, "along_the_path": {"before": {"eV_against_the_top_on_the_structures_mesh": -1.27, "parting_C3–H5_Å": 1.09, "forming_H5–O6_Å": 3.19, "bonded": "C to 3 Co (×2); C to 1 Co; O to 3 Co"}, "top": {"eV_against_the_top_on_the_structures_mesh": 0.0, "parting_C3–H5_Å": 1.47, "forming_H5–O6_Å": 1.24, "bonded": "C to 3 Co; C to 2 Co (×2); O to 3 Co"}, "after": {"eV_against_the_top_on_the_structures_mesh": -0.69, "parting_C3–H5_Å": 3.07, "forming_H5–O6_Å": 0.97, "bonded": "C to 3 Co (×2); C to 2 Co; O to 3 Co"}}, "at_the_top": {"bonds_to_the_slab_Å": {"C1–Co(s)": [1.91, 1.94, 1.96], "C2–Co(s)": [1.98, 2.17], "C3–Co(s)": [2.09, 2.15], "O6–Co(s)": [1.9, 1.94, 2.06]}, "own_bonds_Å": {"C1–C2": 1.35, "C2–C3": 1.39, "C3–H4": 1.1, "H5–O6": 1.24}, "bader_charge_e": -1.65, "bader_charges_e": {"C1": -0.41, "C2": -0.4, "C3": -0.32, "H4": 0.08, "H5": 0.4, "O6": -1.0}, "work_function_eV": {"clean": 5.21, "with_it": 5.07}, "d_band_centre_of_the_bonded_atoms_when_clean_eV": -1.39, "moment_of_the_cell_μB": {"clean": 106.89, "with_it": 105.27}, "largest_move_of_a_slab_atom_Å": 0.17, "wavenumbers_cm-1": "1543i 210 231 293 332 352 390 401 432 492 504 674 944 993 1099 1351 1561 3018", "structure_Å": "C1 0.00 0.00 1.28; C2 0.47 -1.24 1.55; C3 1.11 -2.45 1.79; H4 0.89 -3.10 2.64; H5 2.56 -2.18 1.81; O6 3.69 -1.91 1.36; Co(s) -1.36 -0.65 0.05; Co(s) -0.08 1.53 0.15; Co(s) 1.23 -0.55 -0.15; Co(s) -0.05 -2.77 0.09; Co(s) 2.36 -2.82 0.08; Co(s) 4.90 -2.78 0.10; Co(s) 3.65 -0.55 0.04"}}, "run_times": ["a search for a fragment's poses with the learned potential PET-MAD (69 atoms): 323 s on 16 vCPUs (AMD EPYC).", "a search for a step's saddles with the learned potential PET-MAD (70 atoms): 1,367 s on 16 vCPUs (AMD EPYC).", "rev-vdW-DF2 search for a saddle and its ends in our DFT code, with the learned potential PET-MAD choosing the steps (70 atoms): 1,025 s on 16 vCPUs (AMD EPYC).", "rev-vdW-DF2 relaxation of a slab in our DFT code (64 atoms): 82 s on 16 vCPUs (Intel Xeon).", "rev-vdW-DF2 single point on a slab in our DFT code, with a search for lower electronic states, 3 runs (64 to 70 atoms): 138 to 296 s each on 16 vCPUs (Intel Xeon).", "r²SCAN+rVV10 single point on a slab in our DFT code, with a search for lower electronic states, 2 runs (64 to 70 atoms): 241 to 481 s each on 16 vCPUs (AMD EPYC, Intel Xeon).", "optB88-vdW single point on a slab in our DFT code, with a search for lower electronic states, 2 runs (64 to 70 atoms): 277 to 514 s each on 16 vCPUs (Intel Xeon).", "RPBE single point on a slab in our DFT code, with a search for lower electronic states, 2 runs (64 to 70 atoms): 124 to 207 s each on 16 vCPUs (AMD EPYC).", "searches for saddles and their ends with a learned potential, and not DFT (70 atoms): 13 s on one shared H100.", "rev-vdW-DF2 force constants of an adsorbate by finite differences in our DFT code (70 atoms): 619 s on 16 vCPUs (AMD EPYC)."]}